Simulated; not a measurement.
{"film": "ZrSi2", "face": "ZrSi₂(021)", "precursor": "Zr(N(CH3)2)3Cp", "co_reactants": ["SiH3N(CH3)2"], "abbreviations": {"CpH": "cyclopentadiene, C5H6", "Cp": "cyclopentadienyl, C5H5"}, "about": "A calculated cycle of thermal atomic layer deposition (ALD), in growth on one face of the film itself, so it says nothing of nucleation on another material. Its values are calculated, and use a measurement only where they say so. The precursor and the process may never have been tried, and volatility wasn't calculated. * marks an adsorbed species, (g) a gas and (s) a solid. Formulas show which atoms are joined, and no multiple bonds.", "caveat": "In rev-vdW-DF2's tests of this slab with Cl, CO and an adatom, a finer k-mesh than the energies' moved an energy of adsorption by up to 0.02 eV (1.3%), a wider cell (where the site was the same) by 0.03 eV (2.3%), and more held layers by 0.10 eV (7.1%), where the percentages are of those energies' mean size. By rev-vdW-DF2's static energies this ending would take up more Si even at the film's Si-poor limit, so a lone fragment here binds to a face that would probably be partly covered.", "series": ["Thermal ALD on ZrSi₂(021) with SiH3N(CH3)2, in which the metal's precursor changes", "Thermal ALD on ZrSi₂(021) from Zr(N(CH3)2)3Cp, in which the co-reactant changes", "Thermal ALD from Zr(N(CH3)2)3Cp and SiH3N(CH3)2, in which the film or its face changes"], "conditions": "Zr(N(CH3)2)3Cp at 10 Pa for 2 s, then SiH3N(CH3)2 at 100 Pa for 10 s, each followed by 5 s in vacuum.", "method": {"slab": "The slab was cut from the crystal at rev-vdW-DF2's lattice (a = 3.698, b = 14.789, c = 3.674 Å), and is 8.9 Å thick, with its lowest 56% of atoms held and Si outermost. In rev-vdW-DF2 it had the lowest surface energy, by only 2.8%, of 36 endings of 9 low-index faces that aren't polar, each in its smallest cell, at chemical potentials midway between those of the film's equilibria with its two neighbouring solids.", "dft": "Plane-wave PAW DFT in our DFT code. Each adsorbed fragment and each step was calculated alone on a slab about 11 to 14 Å wide. Learned potentials proposed poses and paths, and rev-vdW-DF2 gave the structures and the adsorbates' harmonic vibrations. r²SCAN+rVV10, optB88-vdW and RPBE are single points on those. optB88-vdW is close kin to rev-vdW-DF2, so their agreement shows little. RPBE has no dispersion, and can leave a molecule unbound on those structures, which acts as a false barrier to its landing, so its kinetics means little for bulky precursors.", "network": "The steps were listed by rule: the loss of each ligand, the scissions of small fragments, chosen transfers of H and of ligands, and the ways to volatile products. A step outside that list may be faster. A metal complex or silane that any of our cycles doses is taken only in the pose in which it lands, even where a step makes it on the face. Some have a form that is lower by 0.2 to about 2 eV, so such a step can be far too slow. A larger ligand breaks down only by the one or two routes that a rough search with the learned potential PET-MAD found easiest, and takes H in one order. That choice matters: for one Ru precursor, adding other cycles' carbon fragments cut the growth 7 to 600 times, and the precursor's own deposition thousands of times.", "rates": "Harmonic transition-state theory, on the adsorbates' own modes less a saddle's lowest, with those under 50 cm⁻¹ raised to that, and ideal gases with their full entropy. There's no tunnelling, and equivalent paths count once. Diffusion and a molecule's landing in its adsorbed state are assumed to have no barrier. An atom joins or leaves a solid, with no barrier, as a bare adatom. On a flat face a lone one usually lies well above the solid, so the last ligand may leave more easily at a real step or island. A metal atom can also do so with one of the face's O, as at a kink, and in a further run with one halogen. Either can give etching, which may or may not be real. Where DFT's layers of a compound film's own elements, or of Al or Zn, gather into islands, atoms also pass straight between those and the solids, which can speed etching as well as growth, though a step's values are a lone adatom's. Other atoms first have to leave theirs.", "simulation": "Our own mean-field rate equations, with 15 sites a nm² and nothing fitted to measurements, ran from the clean face for up to 100 cycles. Residues can go on building up for thousands, so even a growth that isn't marked as still changing may later fall, or stop. By-products never return, one with a metal, Si or B but no C or H leaves no faster than its vapour pressure in that functional allows (where it isn't also a reactant, and the calculated solids and 100 Pa of O2 can make it up; RPBE's is often many powers of ten above the others', and can give false etching), and the face keeps its structure. In a cycle, residues stay on top and block the face, and a solid that their chemical potentials favour is only noted. The precursor was also run by itself, on the steps that all its cycles on this face share, and once more with its metal's carbides, nitrides, oxides and phosphides free to grow and one atomic layer of the film within reach. Any carbon of its own can also become graphite, with no barrier, in a third such run, and in no other. In those three its own O, and its N except on a nitride, are crowded as its other fragments are. No other solid has a surface of its own, so the model can miss the growth of an oxide that ends a real window. The cycles ended sooner only where they repeated exactly, or were very slow to integrate. Any others are marked as still changing if their deposit varied by over 5% plus 0.005 atoms a nm² in the last 30, unless they swing. A swing's mean can depend on the time steps. The metal and each calculated compound of the film's two elements can grow, with no barrier to nucleation or to mixing, though a bare metal atom reaches a compound only through its pure solid, and one atomic layer of the earlier film can react in each cycle, or in the whole of a reactant's run by itself. Many windows rest on that depth. Si or B that nothing takes up stays adsorbed, so its dose limits itself by assumption. Bare foreign adatoms that are under 1e-20 a site name no solid, unless the face also holds islands of them, or bare carbon chains.", "crowding": "A fragment's binding weakens as in DFT's layers of it, or of one with the same two or more atoms other than H, and steeply beyond the densest, which a small cell can make too sharp for a large ligand. Any other, and NH3, is raised by the layer's spreading pressure times its van der Waals footprint, and if it's volatile by at most its binding. Any attraction in DFT's layers is left out, unless single atoms gather into islands. A gas with a calculated vapour pressure counts as volatile above 1e-4 Pa, a sharp switch that can itself start or stop the growth. Only this cycle's own layers lend their curves, so another cycle on this face may crowd the same fragment differently. A molecule that may lie on top of the layer takes almost no room, so one that evaporates slowly can pile up past a layer. A metal complex's saddle is raised as its reactants are, and any other by the mean of its two sides. There are no hydrogen bonds between unlike species, so NH3 and H2O are hindered too much. In 5678 of our rev-vdW-DF2 calculations of a fragment or a saddle in a layer of another, made after this rule was chosen, the mean rise was 0.52 eV, and 0.80 eV by this rule, whose mean error was 0.50 eV (77% of the rises' mean size). 40% of those layers were of O, CO, Cl or F, and 75% on pure metals. A full layer can jam, since a step's products need their whole size in it, which can give a false lack of growth. Growth can be very sensitive to those sizes: making one residue 7% smaller cut one cycle's a hundredfold, and giving fragments that differ only in H their own sizes, in place of one, moved some onsets by over 200 K, in several functionals alike. The model also assumes that H crowds only H, that bare metal atoms crowd only each other, that a co-reactant's own O, N, halogen, Si, B, Al or Zn species crowd only each other (but for O beside a halide or oxide precursor), and that all the rest crowd each other. In DFT's layers those groups do crowd each other. The assumption stands in for a real layer's defects and for reactions on top of it, so the groups' amounts can add up to more than a real face holds. One further run has a single group. Where a layer was calculated in two cells, and its lone fragment binds more strongly in the wider one than in the narrower, that gain is left out, as is any smaller repulsion."}, "checks_against_measurements": ["This model missed our pass mark against published processes (70% of each outcome right, and temperatures within 50 K, better than guessing their median and 75% in order). So did an earlier version, whose cases guided its changes. It ran at its own doses, on flat faces, and is fitted to no case, but wasn't built blind to any. Growth counted, self-limited or not, at any temperature that the paper tried, unless one foreign solid stayed favoured. The figures are rev-vdW-DF2's. Its new cases are too few for a pass. Of 6 processes that grew the metal, it grew it in 3, but all of those are just old cases with one more dose. In 6 that grew an oxide or a nitride, it grew no metal, but nothing else either. For 7 precursors, its temperatures of decomposition were a mean 219 K from the published ones (42% of the absolute temperature; +162 K with its sign), or 120 K (23%; +40 K) if their carbon can become graphite, against 85 K for guessing their median. Many of the published ones are only upper bounds, and one is disputed. On the old cases, which are no test of the changes, it grew the metal in 19 of the 24 that did (RPBE in 4, and rev-vdW-DF2 in 2 if every adsorbate crowds every other), and wrongly in 3 of the 11 that didn't. It was off by 78 K (16%; +58 K) in 18 lowest reported temperatures of growth, against 47 K for guessing, and by 267 K (50%; +255 K) in 8 of decomposition, or 126 K (24%; +37 K) with graphite, against 86 K. Temperatures outside 50 to 650 °C count as those ends, and without graphite 9 of the 15 precursors didn't decompose below 650 °C. Most of the processes that grew the metal burn the ligands of Ru, Rh or Ir, and none confirms the model's growth from a chloride, or of a silicide or an aluminide.", "The model also missed our pass mark on published processes for Co, Cu, Ni, Pt, W and four nitrides, with no silicide or aluminide among them. They were listed beforehand, but the model was then changed after runs on closely related cycles, and a few weren't calculated. In rev-vdW-DF2 it grew the metal in 13 of 15 that did (7 if every adsorbate crowds every other, and 4 in RPBE), though two of those were only a Cu precursor's own decomposition. The count stayed at 13 until more of nitrogen's steps were added, which made it 14, but that came after these results had been seen, so the gain is no test. It grew the metal in just 2 of 12 more that had been set aside as poorer tests. It grew a conducting nitride in 2 of 10 that did, and only from 450 °C. Of 28 that gave an oxide, another nitride or nothing, it wrongly grew the conductor in 11 (4 with that crowding), and nothing in 14. With O₂ or O₃ as the only co-reactant, all 12 processes of Co, Cu, Ni and W really gave oxides, but it gave the metal in 7. It was off by a mean 122 K (23% of the absolute temperature; +89 K with its sign) in 11 lowest reported temperatures of growth, most of all on the nitrides, against 79 K for guessing their median. In 11 temperatures of decomposition, many only bounds and none on Cu or Ni, it was off by 264 K (51%; +264 K), or 135 K (26%; +84 K) with graphite, against 66 K. Those figures count as 650 °C the 2 that didn't grow below that, and the 7 that didn't decompose (1 with graphite).", "Against the tabulated enthalpies of 26 whole reactions of 12 precursors (halides, carbonyls and RuO₄), for each molecule of precursor, the mean absolute error was 1.57 eV (47% of the mean size) in rev-vdW-DF2, 1.59 (47%) in r²SCAN+rVV10, 1.94 (57%) in optB88-vdW and 1.76 (52%) in RPBE. Every one was too far uphill in every method, so the methods' spread doesn't show this error. VASP repeated three of them in all but RPBE, and was a further 0.05 to 0.36 eV uphill (2% to 13% of the error). In rev-vdW-DF2, 93 differences between them of over 0.3 eV (5.1 on average) were 15% off, and 95% had the right sign. So rev-vdW-DF2 missed our pass mark (0.5 eV and 15%). For 3 that burn two precursors' ligands, the mean absolute error was 5.53 eV (8.9% of the mean size) in rev-vdW-DF2, 4.46 (7.1%) in r²SCAN+rVV10, 5.67 (9.1%) in optB88-vdW and 4.88 (7.8%) in RPBE. So rev-vdW-DF2 missed our pass mark (the same).", "Against 15 barriers of small molecules on Ru, Rh, Ir and NiAl, derived from measurements (three are those of functionals that match molecular beams, one of them RPBE), the mean absolute error was 0.41 eV (46% of the mean size) in rev-vdW-DF2, 0.50 (55%) in r²SCAN+rVV10, 0.35 (39%) in optB88-vdW and 0.16 (18%) in RPBE. On average rev-vdW-DF2 put the 7 from the gas 0.56 eV (77%) too low, the 5 splittings on the surface 0.29 eV (31%) too low and the 3 recombinations 0.28 eV (22%) too high. In rev-vdW-DF2, 29 differences between them of over 0.2 eV (0.87 on average) were 58% off, and 86% had the right sign. So rev-vdW-DF2 missed our pass mark (0.2 eV and 25%, with differences under 50% off and 85% right in sign). RPBE met it. Trends between faces are barely tested. No measured case had a halogen, a precursor or a large ligand, or was on Mo or a silicide.", "Against 9 binding energies of H, O and small molecules on Ru, Rh and Ir, derived from measurements, the mean absolute error was 0.33 eV (29% of the mean size) in rev-vdW-DF2, 0.49 (43%) in r²SCAN+rVV10, 0.33 (29%) in optB88-vdW and 0.29 (25%) in RPBE. In rev-vdW-DF2, all of them were too strong. RPBE's error is mostly that of NH₃ and two alkanes, which it binds too weakly or not at all. In rev-vdW-DF2, 7 differences between them of over 0.2 eV (0.61 on average) were 25% off, and 100% had the right sign. So rev-vdW-DF2 missed our pass mark (0.2 eV and 25%, with differences under 50% off and 85% right in sign). Trends between faces are barely tested. No measured case had a halogen, a precursor or a large ligand, or was on Mo or a compound."], "this_network": {"fragments": 91, "steps": {"with a saddle": 131, "with no saddle on their lowest proposed path": 1, "with an estimated top": 4}, "layers": 18}, "how_steps_are_given": "Each functional's list is the reaction energy and the barrier (electronic, in eV), and log10 of the rate constant per second at 200, 300 and 400 °C. All are for the bare face, and count from reactants that lie apart, so crowding changes them. A rate is the constant times each reactant's coverage, and a landing's is for one site at its dose's pressure. The bonds and the prefactor are rev-vdW-DF2's, and the prefactor goes with the electronic barrier at 300 °C. The lists of fastest steps rank only scissions, chosen transfers and desorption, and not additions or most other reverse steps, which may be faster.", "cycle": {"simulation": "rev-vdW-DF2's at 400 °C", "outcome": "no growth of ZrSi2, with solid Si3N4 favoured", "route": "A closed route for one unit of film, which doesn't run at any useful rate. It's pieced together from the commonest steps in any of that simulation's cycles, with a preference for taking up a co-reactant and for ordinary by-products.", "net": {"reaction": "Zr(N(CH3)2)3Cp(g) + 2 SiH3N(CH3)2(g) → ZrSi2(s) + 5 CH3NCH2(g) + 5/2 C2H4(g) + 3 H2(g)", "electronic energy, and free energy at 200, 300 and 400 °C with each gas at 1 bar, in eV": {"rev-vdW-DF2": [6.59, 0.86, -0.19, -1.25], "r²SCAN+rVV10": [7.44, 1.71, 0.65, -0.41], "optB88-vdW": [6.93, 1.21, 0.15, -0.91], "RPBE": [5.09, -0.64, -1.7, -2.76]}, "agreement": "The functionals disagree on the sign at 300 °C, where they differ by up to 2.35 eV, or 349% of its mean size."}, "doses": [{"dose": "Zr(N(CH3)2)3Cp", "sum": "Zr(N(CH3)2)3Cp(g) → Zr(cyclo[CCHCHCHCH])* + 3 CH3NCH2(g) + 2 H2(g)", "steps": [{"step": "Zr(N(CH3)2)3Cp(g) → Zr(N(CH3)2)3(Cp)*", "rev-vdW-DF2": [-1.37, 0.0, 3.7, 3.6, 3.6], "r²SCAN+rVV10": [-1.52, 0.0, 3.7, 3.6, 3.6], "optB88-vdW": [-1.5, 0.0, 3.7, 3.6, 3.6], "RPBE": [0.45, 0.45, -9.8, -8.7, -7.9]}, {"step": "Zr(N(CH3)2)3(Cp)* → Zr(N(CH3)2)2(Cp)* + N(CH3)2*", "rev-vdW-DF2": [-2.08, 0.38, 8.2, 8.9, 9.4], "r²SCAN+rVV10": [-2.11, 0.39, 8.0, 8.8, 9.3], "optB88-vdW": [-1.91, 0.39, 8.0, 8.8, 9.3], "RPBE": [-0.93, 0.51, 6.8, 7.8, 8.4], "bonds_at_the_saddle": "Zr–N 3.18 Å", "log10_prefactor": 12.2}, {"step": "Zr(N(CH3)2)2(Cp)* → Zr(N(CH3)2)(Cp)* + N(CH3)2*", "rev-vdW-DF2": [-0.84, 0.3, 9.8, 10.4, 10.8], "r²SCAN+rVV10": [-0.92, 0.22, 10.7, 11.2, 11.5], "optB88-vdW": [-0.74, 0.32, 9.6, 10.2, 10.7], "RPBE": [-0.95, 0.0, 13.0, 13.1, 13.1], "bonds_at_the_saddle": "Zr–N 2.90 Å", "log10_prefactor": 13.1}, {"step": "Zr(N(CH3)2)(Cp)* → Zr(Cp)* + N(CH3)2*", "rev-vdW-DF2": [-0.73, 0.3, 9.8, 10.4, 10.8], "r²SCAN+rVV10": [-0.79, 0.28, 9.9, 10.5, 10.9], "optB88-vdW": [-0.68, 0.27, 10.1, 10.6, 11.0], "RPBE": [-0.91, 0.0, 13.0, 13.1, 13.1], "bonds_at_the_saddle": "Zr–N 2.88 Å", "log10_prefactor": 13.0}, {"step": "Zr(Cp)* → Zr(cyclo[CCHCHCHCH])* + H*", "rev-vdW-DF2": [0.34, 1.77, -5.3, -2.3, -0.1], "r²SCAN+rVV10": [0.32, 1.88, -6.6, -3.3, -1.0], "optB88-vdW": [0.43, 1.83, -6.0, -2.9, -0.6], "RPBE": [0.74, 2.05, -8.4, -4.8, -2.3], "bonds_at_the_saddle": "C–H 2.03 Å", "log10_prefactor": 13.2}, {"step": "N(CH3)2* → CH3NCH2* + H*", "times": "3", "rev-vdW-DF2": [0.3, 1.29, 1.1, 3.2, 4.7], "r²SCAN+rVV10": [0.22, 1.4, 0.0, 2.3, 3.9], "optB88-vdW": [0.32, 1.35, 0.4, 2.6, 4.2], "RPBE": [0.37, 1.42, -0.3, 2.0, 3.7], "bonds_at_the_saddle": "C–H 1.78 Å", "log10_prefactor": 14.5}, {"step": "CH3NCH2* → CH3NCH2(g)", "times": "3", "rev-vdW-DF2": [1.79, 1.79, 0.0, 3.1, 5.3], "r²SCAN+rVV10": [1.98, 1.98, -2.1, 1.5, 3.9], "optB88-vdW": [1.78, 1.78, 0.1, 3.3, 5.4], "RPBE": [0.82, 0.82, 10.3, 11.7, 12.6], "log10_prefactor": 18.9}, {"step": "2 H* → H2*", "times": "2", "rev-vdW-DF2": [0.97, 1.3, 0.1, 2.5, 4.1], "r²SCAN+rVV10": [1.15, 1.46, -1.6, 1.0, 2.9], "optB88-vdW": [0.96, 1.33, -0.2, 2.1, 3.8], "RPBE": [0.93, 1.29, 0.2, 2.5, 4.1], "bonds_at_the_saddle": "H–H 1.20 Å", "log10_prefactor": 13.8}, {"step": "H2* → H2(g)", "times": "2", "rev-vdW-DF2": [0.14, 0.14, 13.0, 13.1, 13.1], "r²SCAN+rVV10": [0.17, 0.17, 13.0, 13.1, 13.1], "optB88-vdW": [0.11, 0.11, 13.0, 13.1, 13.1], "RPBE": [-0.06, 0.0, 13.0, 13.1, 13.1], "log10_prefactor": 14.3}]}, {"dose": "SiH3N(CH3)2", "sum": "Zr(cyclo[CCHCHCHCH])* + 2 SiH3N(CH3)2(g) → ZrSi2(s) + 2 CH3NCH2(g) + 5/2 C2H4(g) + H2(g)", "steps": [{"step": "Zr(cyclo[CCHCHCHCH])* → Zr* + cyclo[CCHCHCHCH]*", "rev-vdW-DF2": [0.97, 2.36, -11.2, -6.8, -3.8], "r²SCAN+rVV10": [1.06, 2.5, -12.7, -8.1, -4.8], "optB88-vdW": [0.95, 2.29, -10.5, -6.3, -3.3], "RPBE": [1.01, 2.18, -9.3, -5.3, -2.5], "bonds_at_the_saddle": "Zr–C 2.67 Å", "log10_prefactor": 13.9}, {"step": "SiH3N(CH3)2(g) → SiH3N(CH3)2*", "times": "2", "rev-vdW-DF2": [-1.38, 0.0, 5.0, 4.9, 4.9], "r²SCAN+rVV10": [-1.54, 0.0, 5.0, 4.9, 4.9], "optB88-vdW": [-1.26, 0.0, 5.0, 4.9, 4.9], "RPBE": [-0.08, 0.0, -1.1, -1.1, -1.0]}, {"step": "SiH3N(CH3)2* → SiH2N(CH3)2* + H*", "times": "2", "rev-vdW-DF2": [-0.53, 0.21, 11.4, 11.7, 12.0], "r²SCAN+rVV10": [-0.58, 0.32, 10.2, 10.8, 11.1], "optB88-vdW": [-0.63, 0.25, 11.0, 11.4, 11.6], "RPBE": [-0.9, 0.23, 11.2, 11.5, 11.8], "bonds_at_the_saddle": "Si–H 1.73 Å", "log10_prefactor": 13.6}, {"step": "SiH2N(CH3)2* → SiHN(CH3)2* + H*", "times": "2", "rev-vdW-DF2": [-0.31, 0.45, 8.9, 9.6, 10.1], "r²SCAN+rVV10": [-0.4, 0.47, 8.7, 9.5, 10.0], "optB88-vdW": [-0.2, 0.57, 7.7, 8.6, 9.3], "RPBE": [-0.35, 0.44, 9.0, 9.7, 10.2], "bonds_at_the_saddle": "Si–H 2.17 Å", "log10_prefactor": 13.6}, {"step": "cyclo[CCHCHCHCH]* → cyclo[CCCHCHCH]* + H*", "rev-vdW-DF2": [-0.29, 0.83, 6.5, 7.7, 8.6], "r²SCAN+rVV10": [-0.38, 0.84, 6.4, 7.7, 8.5], "optB88-vdW": [-0.27, 0.92, 5.5, 6.9, 7.9], "RPBE": [-0.27, 0.87, 6.1, 7.4, 8.3], "bonds_at_the_saddle": "C–H 1.52 Å", "log10_prefactor": 15.0}, {"step": "SiHN(CH3)2* → SiN(CH3)2* + H*", "times": "2", "rev-vdW-DF2": [-0.66, 0.26, 11.3, 11.7, 12.0], "r²SCAN+rVV10": [-0.71, 0.27, 11.2, 11.6, 11.9], "optB88-vdW": [-0.59, 0.3, 10.9, 11.3, 11.7], "RPBE": [-0.68, 0.24, 11.5, 11.9, 12.2], "bonds_at_the_saddle": "Si–H 2.05 Å", "log10_prefactor": 14.0}, {"step": "cyclo[CCCHCHCH]* → CCHCHCHC*", "rev-vdW-DF2": [0.86, 1.14, 1.3, 3.4, 4.8], "r²SCAN+rVV10": [0.83, 1.23, 0.3, 2.5, 4.1], "optB88-vdW": [0.78, 1.07, 2.0, 3.9, 5.3], "RPBE": [0.76, 1.13, 1.4, 3.4, 4.9], "bonds_at_the_saddle": "C–C 2.31 Å", "log10_prefactor": 13.4}, {"step": "SiN(CH3)2* → N(CH3)2* + Si*", "times": "2", "rev-vdW-DF2": [-0.39, 0.91, 1.9, 3.6, 4.7], "r²SCAN+rVV10": [-0.39, 1.03, 0.7, 2.5, 3.9], "optB88-vdW": [-0.42, 0.93, 1.7, 3.4, 4.6], "RPBE": [0.05, 1.19, -1.0, 1.2, 2.7], "bonds_at_the_saddle": "N–Si 2.31 Å", "log10_prefactor": 11.6}, {"step": "CCHCHCHC* → CHCHCHC* + C*", "rev-vdW-DF2": [-0.61, 0.88, 3.6, 5.2, 6.3], "r²SCAN+rVV10": [-0.61, 0.93, 3.0, 4.6, 5.8], "optB88-vdW": [-0.53, 0.89, 3.5, 5.1, 6.2], "RPBE": [-0.19, 0.98, 2.5, 4.2, 5.5], "bonds_at_the_saddle": "C–C 2.18 Å", "log10_prefactor": 12.9}, {"step": "CHCHCHC* → CHCHC* + CH*", "rev-vdW-DF2": [-0.64, 1.27, 0.2, 2.5, 4.1], "r²SCAN+rVV10": [-0.81, 1.3, -0.1, 2.3, 3.9], "optB88-vdW": [-0.67, 1.23, 0.6, 2.8, 4.4], "RPBE": [-0.7, 1.26, 0.4, 2.6, 4.2], "bonds_at_the_saddle": "C–C 2.25 Å", "log10_prefactor": 13.6}, {"step": "N(CH3)2* → CH3NCH2* + H*", "times": "2", "values": "as above"}, {"step": "CH3NCH2* → CH3NCH2(g)", "times": "2", "values": "as above"}, {"step": "CHCHC* → CHCC* + H*", "rev-vdW-DF2": [0.22, 1.46, -0.6, 1.8, 3.6], "r²SCAN+rVV10": [0.15, 1.52, -1.3, 1.2, 3.1], "optB88-vdW": [0.23, 1.52, -1.3, 1.3, 3.1], "RPBE": [0.3, 1.57, -1.9, 0.8, 2.7], "bonds_at_the_saddle": "C–H 1.38 Å", "log10_prefactor": 14.6}, {"step": "CHCC* → CCC* + H*", "rev-vdW-DF2": [0.41, 1.41, -0.7, 1.7, 3.4], "r²SCAN+rVV10": [0.39, 1.49, -1.5, 1.1, 2.9], "optB88-vdW": [0.4, 1.45, -1.1, 1.4, 3.2], "RPBE": [0.48, 1.47, -1.3, 1.2, 3.0], "bonds_at_the_saddle": "C–H 1.51 Å", "log10_prefactor": 14.1}, {"step": "CCC* → C2* + C*", "rev-vdW-DF2": [-0.04, 1.38, -1.0, 1.5, 3.3], "r²SCAN+rVV10": [-0.2, 1.51, -2.3, 0.4, 2.3], "optB88-vdW": [-0.09, 1.35, -0.6, 1.8, 3.5], "RPBE": [0.04, 1.48, -2.0, 0.7, 2.6], "bonds_at_the_saddle": "C–C 1.91 Å", "log10_prefactor": 13.7}, {"step": "C2* + H* → CHC*", "rev-vdW-DF2": [0.05, 1.29, -0.3, 2.0, 3.6], "r²SCAN+rVV10": [0.19, 1.46, -2.1, 0.6, 2.4], "optB88-vdW": [0.07, 1.34, -0.8, 1.6, 3.3], "RPBE": [-0.05, 1.27, -0.1, 2.2, 3.8], "bonds_at_the_saddle": "C–H 1.63 Å", "log10_prefactor": 13.4}, {"step": "CHC* → CH* + C*", "rev-vdW-DF2": [-0.7, 1.15, 1.4, 3.5, 4.9], "r²SCAN+rVV10": [-0.84, 1.3, -0.1, 2.2, 3.8], "optB88-vdW": [-0.69, 1.14, 1.5, 3.5, 5.0], "RPBE": [-0.7, 1.21, 0.8, 2.9, 4.5], "bonds_at_the_saddle": "C–C 2.25 Å", "log10_prefactor": 13.6}, {"step": "C* + H* → CH*", "times": "3", "rev-vdW-DF2": [-0.1, 1.52, -2.8, 0.0, 2.0], "r²SCAN+rVV10": [-0.07, 1.66, -4.2, -1.2, 1.0], "optB88-vdW": [-0.06, 1.54, -3.0, -0.1, 1.8], "RPBE": [-0.19, 1.47, -2.2, 0.5, 2.4], "bonds_at_the_saddle": "C–H 1.68 Å", "log10_prefactor": 13.4}, {"step": "CH* + H* → CH2*", "times": "5", "rev-vdW-DF2": [0.38, 1.14, 1.2, 3.3, 4.8], "r²SCAN+rVV10": [0.44, 1.33, -0.8, 1.6, 3.4], "optB88-vdW": [0.32, 1.15, 1.1, 3.2, 4.7], "RPBE": [0.29, 1.17, 0.9, 3.0, 4.5], "bonds_at_the_saddle": "C–H 1.63 Å", "log10_prefactor": 13.3}, {"step": "2 CH2* → C2H4*", "times": "5/2", "rev-vdW-DF2": [0.09, 0.79, 3.7, 5.2, 6.3], "r²SCAN+rVV10": [0.14, 0.91, 2.4, 4.1, 5.3], "optB88-vdW": [0.16, 0.86, 2.9, 4.5, 5.7], "RPBE": [0.08, 0.9, 2.5, 4.2, 5.4], "bonds_at_the_saddle": "C–C 2.06 Å", "log10_prefactor": 12.1}, {"step": "C2H4* → C2H4(g)", "times": "5/2", "rev-vdW-DF2": [1.25, 1.25, 4.0, 6.3, 7.8], "r²SCAN+rVV10": [1.45, 1.45, 1.9, 4.5, 6.3], "optB88-vdW": [1.18, 1.18, 4.9, 7.0, 8.4], "RPBE": [0.53, 0.53, 11.8, 12.7, 13.1], "log10_prefactor": 17.3}, {"step": "2 H* → H2*", "values": "as above"}, {"step": "H2* → H2(g)", "values": "as above"}, {"step": "Zr* → Zr(s)", "reaction_energy_eV": {"rev-vdW-DF2": 0.42, "r²SCAN+rVV10": 0.54, "optB88-vdW": 0.37, "RPBE": 0.44}}, {"step": "1/2 Zr(s) + Si* → 1/2 ZrSi2(s)", "times": "2", "reaction_energy_eV": {"rev-vdW-DF2": -0.78, "r²SCAN+rVV10": -0.8, "optB88-vdW": -0.73, "RPBE": -0.72}}]}]}, "competing_reactions": {"fastest_steps_of_each_reactant_and_ligand": {"Zr(N(CH3)2)3(Cp)*": [{"step": "Zr(N(CH3)2)3(Cp)* → Zr(N(CH3)2)3Cp(g)", "rev-vdW-DF2": [1.37, 1.37, 7.1, 9.4, 11.0], "r²SCAN+rVV10": [1.52, 1.52, 5.5, 8.1, 9.9], "optB88-vdW": [1.5, 1.5, 5.7, 8.3, 10.1], "RPBE": [-0.45, 0.0, 13.0, 13.1, 13.1], "log10_prefactor": 21.4}, {"step": "Zr(N(CH3)2)3(Cp)* → Zr(N(CH3)2)2(Cp)* + N(CH3)2*", "values": "as above"}, {"step": "Zr(N(CH3)2)3(Cp)* → Zr(cyclo[CCHCHCHCH])(N(CH3)2)3* + H*", "rev-vdW-DF2": [-1.14, 0.52, 6.6, 7.4, 7.9], "r²SCAN+rVV10": [-1.29, 0.52, 6.6, 7.3, 7.9], "optB88-vdW": [-1.01, 0.64, 5.3, 6.3, 7.0], "RPBE": [-0.36, 1.09, 0.6, 2.4, 3.6], "bonds_at_the_saddle": "C–H 1.48 Å", "log10_prefactor": 11.9}], "SiH3N(CH3)2*": [{"step": "SiH3N(CH3)2* → SiH2N(CH3)2* + H*", "values": "as above"}, {"step": "SiH3N(CH3)2* → N(CH3)2* + SiH3*", "note": "Its top isn't a converged saddle, but is held where a learned potential's was.", "rev-vdW-DF2": [-0.92, 0.45, 8.5, 9.4, 10.0], "r²SCAN+rVV10": [-0.93, 0.55, 7.4, 8.5, 9.2], "optB88-vdW": [-0.99, 0.38, 9.2, 9.9, 10.5], "RPBE": [-1.0, 0.41, 9.0, 9.8, 10.3], "log10_prefactor": 13.3}, {"step": "SiH3N(CH3)2* → SiH3N(CH3)2(g)", "rev-vdW-DF2": [1.38, 1.38, 5.2, 7.6, 9.3], "r²SCAN+rVV10": [1.54, 1.54, 3.4, 6.2, 8.1], "optB88-vdW": [1.26, 1.26, 6.4, 8.7, 10.2], "RPBE": [0.08, 0.08, 13.0, 13.1, 13.1], "log10_prefactor": 19.7}], "N(CH3)2*": [{"step": "N(CH3)2* → CH3NCH2* + H*", "values": "as above"}], "(Cp)*": [{"step": "(Cp)* → cyclo[CCHCHCHCH]* + H*", "rev-vdW-DF2": [-0.56, 1.07, 3.6, 5.3, 6.5], "r²SCAN+rVV10": [-0.57, 1.17, 2.5, 4.4, 5.7], "optB88-vdW": [-0.52, 1.09, 3.3, 5.1, 6.3], "RPBE": [-0.41, 0.96, 4.7, 6.2, 7.3], "bonds_at_the_saddle": "C–H 1.67 Å", "log10_prefactor": 14.7}]}, "the_precursor_alone": {"about": "One dose and purge of the precursor on the clean face at 400 °C, in rev-vdW-DF2's simulation.", "gases_given_off_less_taken_up_per_nm2": {"H2(g)": 3.0, "Zr(N(CH3)2)3Cp(g)": -0.36, "CH3NCH2(g)": 0.15, "HCN(g)": 0.0089}, "left_on_each_nm2": {"Si*": 5.0, "C*": 1.4, "N*": 0.92, "Zr(cyclo[CCHCHCHCH])*": 0.32, "CCC*": 0.16}, "one_of_its_routes": "Zr(N(CH3)2)3Cp(g) → Zr(cyclo[CCHCHCHCH])* + 3 CH3NCH2(g) + 2 H2(g)", "steps": [{"step": "Zr(N(CH3)2)3Cp(g) → Zr(N(CH3)2)3(Cp)*", "values": "as above"}, {"step": "Zr(N(CH3)2)3(Cp)* → Zr(N(CH3)2)2(Cp)* + N(CH3)2*", "values": "as above"}, {"step": "Zr(N(CH3)2)2(Cp)* → Zr(N(CH3)2)(Cp)* + N(CH3)2*", "values": "as above"}, {"step": "Zr(N(CH3)2)(Cp)* → Zr(Cp)* + N(CH3)2*", "values": "as above"}, {"step": "Zr(Cp)* → Zr(cyclo[CCHCHCHCH])* + H*", "values": "as above"}, {"step": "N(CH3)2* → CH3NCH2* + H*", "times": "3", "values": "as above"}, {"step": "CH3NCH2* → CH3NCH2(g)", "times": "3", "values": "as above"}, {"step": "2 H* → H2*", "times": "2", "values": "as above"}, {"step": "H2* → H2(g)", "times": "2", "values": "as above"}]}, "by_thermodynamics": {"about": "Each reactant's most favourable overall reaction by itself or with the film, whatever its rate, among the calculated solids and this network's gases, by rev-vdW-DF2's free energy at 300 °C.", "Zr(N(CH3)2)3Cp": {"reaction": "9 ZrSi2(s) + Zr(N(CH3)2)3Cp(g) → 7 ZrSi(s) + 11 SiC(s) + 3 ZrN(s) + 23/2 H2(g)", "electronic energy, and free energy at 200, 300 and 400 °C with each gas at 1 bar, in eV": {"rev-vdW-DF2": [-8.22, -15.51, -16.51, -17.52], "r²SCAN+rVV10": [-9.4, -16.69, -17.68, -18.7], "optB88-vdW": [-9.44, -16.73, -17.73, -18.74], "RPBE": [-3.82, -11.11, -12.1, -13.12]}, "agreement": "The functionals agree on the sign at 300 °C, where they differ by up to 5.63 eV, or 35% of its mean size."}, "SiH3N(CH3)2": {"reaction": "7/11 ZrSi2(s) + SiH3N(CH3)2(g) → 1/11 Si3N4(s) + 2 SiC(s) + 7/11 ZrN(s) + 9/2 H2(g)", "electronic energy, and free energy at 200, 300 and 400 °C with each gas at 1 bar, in eV": {"rev-vdW-DF2": [-2.01, -4.29, -4.62, -4.96], "r²SCAN+rVV10": [-2.11, -4.39, -4.72, -5.06], "optB88-vdW": [-2.2, -4.49, -4.81, -5.15], "RPBE": [-0.78, -3.07, -3.39, -3.73]}, "agreement": "The functionals agree on the sign at 300 °C, where they differ by up to 1.42 eV, or 32% of its mean size."}}, "decomposition_in_the_gas": {"method": "Single points in Gaussian bases in our DFT code, on PBE0-D3(BJ) structures, for the single steps that a search with the learned potential OrbMol-v2 found likeliest. Saddles have transition-state theory's rates, and bonds that break without one a ceiling, from rejoining at every collision. The rates are for 10 Pa of the vapour in 100 Pa of N2, and are forward ones alone, so less is lost where the products rejoin. Surfaces, chains and routes of several steps aren't counted, and can be far faster. Against 5 measured rates of silanes' and aluminium alkyls' eliminations at high pressure, the rates were off by a mean factor of 18.1 in ωB97M-V, 19.8 in PBE0-D3(BJ) and 86.0 in r²SCAN-D4. As free-energy barriers, in ωB97M-V, 8 differences between them of over 0.2 eV (0.68 on average) were 29% off, and 100% had the right sign. So ωB97M-V missed our pass mark (tenfold, with differences under 50% off and 85% right in sign). No transition metal's rate was checked, nor the slowing at low pressure. These rates aren't in the simulation.", "Zr(N(CH3)2)3Cp": {"fastest_at_400_°C": "Zr(N(CH3)2)3Cp → Zr(CH3NCH2)(N(CH3)2)Cp + HN(CH3)2", "log10 of the calculated channels' forward rate per second at 200, 300 and 400 °C": {"ωB97M-V": [-3.5, 0.3, 2.1], "PBE0-D3(BJ)": [-3.2, 0.6, 3.2], "r²SCAN-D4": [-3.8, 0.2, 3.0], "ωB97M(2)": [-3.7, 0.2, 2.3]}}, "SiH3N(CH3)2": {"fastest_at_400_°C": "SiH3N(CH3)2 → SiHN(CH3)2 + H2", "log10 of the calculated channels' forward rate per second at 200, 300 and 400 °C": {"ωB97M-V": [-14.8, -9.8, -6.3], "PBE0-D3(BJ)": [-13.4, -8.7, -5.3], "r²SCAN-D4": [-12.9, -8.3, -4.9], "ωB97M(2)": [-15.8, -10.6, -7.0], "CCSD(T)": [-15.0, -10.0, -6.5]}}}}, "simulated_growth": {"about": "Simulated every 25 °C. Growth is the metal's atoms a nm² in the last cycle, and counts from 0.15. It's unlimited, as in chemical vapour deposition, if it's over 30 or if a dose of the precursor by itself still deposits over a quarter as much after 200 to 1,900 s of it, on the shared steps, which lack any traps or routes that this cycle's add. That deposit may then still be changing, by tenfold or more. What one reactant deposits otherwise is named at about that share, and etching is a net loss of the metal. Such rates assume an endless supply of gas. Self-limited growth needn't be saturated, since the cycle may clear the residues that stop a reactant by itself. A window is where growth is self-limited, the metal's share of the deposit is within 9 at.% of the film's, the precursor doesn't go on depositing with its residues, and no foreign solid is named. One is named only if it's favoured at the end of every dose (in unlimited growth, of the precursor's), among the elements and the incomplete set of compounds, nearly all binary, that were calculated. The face also has to hold over one atom a nm² of each of its foreign elements, even if only in whole ligands, so a solid may be favoured within a window too. Of several, the one that gains most for each of its atoms is named, though another may be more stable. All four functionals put every checked deposition from a halide, a carbonyl or RuO4 too far uphill, by about half of its enthalpy's mean size, so a lack of growth, or etching, may be false even where they agree.", "doubt": "The precursor's carbon has no sink in the model's main runs, so any that stays shuts the face, and limits the growth by assumption. A lack of deposition by the precursor alone, or a window's upper end, is therefore no sign that it's stable. In the other limit, if its carbon can also become graphite with no barrier, which may be too easy, the precursor alone still stops up to 650 °C in rev-vdW-DF2. Other residues, or fragments that don't reach bare C, can still shut the face, so that is no sign of stability either.", "rev-vdW-DF2": {"outcomes": {"50 to 75 °C": "no growth of ZrSi2, with solid ZrN favoured", "100 to 125 °C": "no growth of ZrSi2, with solid Si3N4 favoured", "150 °C": "no growth of ZrSi2, with solid SiC favoured", "175 to 450 °C": "no growth of ZrSi2, with solid Si3N4 favoured", "475 to 650 °C": "no growth of ZrSi2, with solid SiC favoured"}, "°C": [100, 150, 200, 250, 300, 350, 400], "Zr in a cycle": [0, 0, 0, 0, 0, 0, 0], "Si in a cycle": [0, 0, 0, 0, 0, 0, 0.0066], "Zr from the precursor alone, with no sink for its carbon": [0, 0, 0, 0, 0, 0, 0], "Zr from the precursor alone, if its residues can form solids, and its carbon graphite, with no barrier": [0, 0, 0, 0, 0, 0, 0], "still_changing_in_the_last_cycle": "450 to 650 °C", "C left in broken ligands by its first dose": [4.0, 7.3, 6.1, 3.3, 3.4, 3.2, 3.5], "at_400_°C_where_the_cycles_give_no_growth": {"left_on_each_nm2": {"Si*": 14, "N*": 2.8, "CCC*": 2.6, "Zr(cyclo[CCHCHCHCH])*": 0.9}, "most_limiting_step": "None was confirmed. Making Zr(cyclo[CCHCHCHCH])* → Zr* + cyclo[CCHCHCHCH]* ten times faster both ways raises the growth a few cycles later from 0.0032 to 0.025, the most of 1 tried that pile up no residue, but that gain fades. Over the last 20 of 200 more cycles the mean growth is 0.0013 with that haste, and 0.0022 without. No other step was followed so long."}}, "r²SCAN+rVV10": {"outcomes": {"50 to 200 °C": "no growth of ZrSi2, with solid Si3N4 favoured", "225 to 275 °C": "no growth of ZrSi2, with solid SiC favoured", "300 to 550 °C": "no growth of ZrSi2, with solid Si3N4 favoured", "575 to 650 °C": "no growth of ZrSi2, with solid SiC favoured"}, "°C": [100, 150, 200, 250, 300, 350, 400], "Zr in a cycle": [0, 0, 0, 0, 0, 0, 0], "Si in a cycle": [0, 0.011, 0, 0, 0, 0, 0], "Zr from the precursor alone, with no sink for its carbon": [0, 0, 0, 0, 0, 0, 0], "Zr from the precursor alone, if its residues can form solids, and its carbon graphite, with no barrier": [0, 0, 0, 0, 0, 0, 0], "still_changing_in_the_last_cycle": "475 to 650 °C", "C left in broken ligands by its first dose": [3.7, 8.0, 8.7, 7.5, 5.0, 2.7, 3.3], "at_400_°C_where_the_cycles_give_no_growth": {"left_on_each_nm2": {"Si*": 15, "N*": 1.6, "Zr(cyclo[CCHCHCHCH])*": 1.3, "CCC*": 0.97}, "most_limiting_step": "The face is still slowly filling with C, of which the doses remove less than they bring."}}, "optB88-vdW": {"outcomes": {"50 to 125 °C": "no growth of ZrSi2, with solid ZrN favoured", "150 to 250 °C": "no growth of ZrSi2, with solid SiC favoured", "275 to 500 °C": "no growth of ZrSi2, with solid Si3N4 favoured", "525 to 650 °C": "no growth of ZrSi2, with solid SiC favoured"}, "°C": [100, 150, 200, 250, 300, 350, 400], "Zr in a cycle": [0, 0, 0, 0, 0, 0, 0.0072], "Si in a cycle": [0, 0, 0, 0, 0, 0, 0.014], "Zr from the precursor alone, with no sink for its carbon": [0, 0, 0, 0, 0, 0, 0], "Zr from the precursor alone, if its residues can form solids, and its carbon graphite, with no barrier": [0, 0, 0, 0, 0, 0, 0.0054], "still_changing_in_the_last_cycle": "425 to 450 and 525 to 650 °C", "C left in broken ligands by its first dose": [4.9, 8.3, 7.7, 4.9, 2.7, 3.5, 4.1], "at_400_°C_where_the_cycles_give_no_growth": {"left_on_each_nm2": {"Si*": 14, "CCC*": 2.8, "N*": 2.2, "Zr(cyclo[CCHCHCHCH])*": 0.68}, "most_limiting_step": "The face is still slowly filling with C, of which the doses remove less than they bring."}}, "RPBE": {"outcomes": {"50 to 650 °C": "no growth of ZrSi2"}, "°C": [100, 150, 200, 250, 300, 350, 400], "Zr in a cycle": [0, 0, 0, 0, 0, 0, 0], "Si in a cycle": [0, 0, 0, 0, 0, 0, 0], "Zr from the precursor alone, with no sink for its carbon": [0, 0, 0, 0, 0, 0, 0], "Zr from the precursor alone, if its residues can form solids, and its carbon graphite, with no barrier": [0, 0, 0, 0, 0, 0, 0], "C left in broken ligands by its first dose": [0, 0, 0, 0, 0, 0, 0], "at_400_°C_where_the_cycles_give_no_growth": {"left_on_each_nm2": {"Si*": 6.6}}}, "rev-vdW-DF2, if every adsorbate crowds every other": {"50 °C": "no growth of ZrSi2, with solid SiC favoured", "75 to 175 °C": "no growth of ZrSi2, with solid ZrN favoured", "200 °C": "no growth of ZrSi2, with solid SiC favoured", "225 to 250 °C": "no growth of ZrSi2, with solid C favoured", "275 °C": "no growth of ZrSi2, with solid Si3N4 favoured", "300 to 400 °C": "no growth of ZrSi2, with solid C favoured", "425 to 450 °C": "no growth of ZrSi2, with solid SiC favoured", "475 to 650 °C": "no growth of ZrSi2"}}, "one_simulated_cycle": {"about": "Cycle 100 of rev-vdW-DF2's simulation at 400 °C, on each nm². Only the largest amounts are given.", "doses": [{"dose": "Zr(N(CH3)2)3Cp", "gases_given_off_less_taken_up": {"H2(g)": 0.0067}, "left_after_its_purge": {"Si*": 14, "N*": 2.8, "CCC*": 2.6, "Zr(cyclo[CCHCHCHCH])*": 0.91, "C*": 0.11}, "change_in_solids": {}}, {"dose": "SiH3N(CH3)2", "gases_given_off_less_taken_up": {"H2(g)": 0.017, "SiH3N(CH3)2(g)": -0.0075, "CH3NCH2(g)": 0.0075}, "left_after_its_purge": {"Si*": 14, "N*": 2.8, "CCC*": 2.6, "Zr(cyclo[CCHCHCHCH])*": 0.9, "C*": 0.11, "CHCC*": 0.05}, "change_in_solids": {}}], "atoms_still_piling_up_in_each_cycle": {"C": 0.0062}}, "simulated_window_up_to_400_°C": {"rev-vdW-DF2": "none", "r²SCAN+rVV10": "none", "optB88-vdW": "none", "RPBE": "none", "agreement": "No functional has one.", "rev-vdW-DF2, if every adsorbate crowds every other": "none"}}